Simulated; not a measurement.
{"formula": "C8H12Br2Se", "space_group": "C2/c", "property": "relaxed structure and formation energy", "method": {"name": "r²SCAN+rVV10", "program": "dft", "known_error": "On molecular and organic crystals with hydrogen in our tests, none with a Hubbard U, it put 14 formation energies 0.1 eV per atom below their measured enthalpies, and made volumes 5% too small, on average. Its competing phases and elements may have used any of our builds. Put on one zero, their energies agreed within 0.13 meV per atom in nine of ten, but about one magnetic run in fifty ended in another state."}, "notes": ["The hull is built from a list of measured and predicted phases of these elements, in the same method. Most of those were relaxed by a learned potential and then loosely by DFT, which in a few left the potential's cell as it was.", "The formation energy leaves out zero-point energy, which matters with so much hydrogen.", "The cohesive energy is relative to free atoms, and not to free molecules.", "An organic compound can lie far above the hull and still keep, since its bonds change only over high barriers.", "The groups are judged by their atoms' distances, and leave out bonds to metals.", "A label such as C1 counts that element's sites, in the structure's order.", "Our list of phases has no other structure of this formula, so none was compared.", "In a crystal of molecules, the gap in r²SCAN+rVV10 was typically 35 to 45% narrower than by G₀W₀ in our tests."], "structure": {"cell": {"a": 12.643, "b": 10.085, "c": 7.565, "beta": 96.05}, "sites": [["C", "8f", 0.0218, 0.2236, 0.0132], ["C", "8f", 0.075, 0.1507, 0.4265], ["C", "8f", 0.0887, 0.3043, 0.1532], ["C", "8f", 0.1427, 0.2347, 0.3152], ["H", "8f", 0.0054, 0.2917, 0.5943], ["H", "8f", 0.05, 0.0611, 0.3531], ["H", "8f", 0.0734, 0.1508, 0.9573], ["H", "8f", 0.125, 0.1172, 0.5448], ["H", "8f", 0.1478, 0.3607, 0.0897], ["H", "8f", 0.1897, 0.3068, 0.3969], ["Se", "4e", 0, 0.4425, 0.25], ["Br", "8f", 0.2427, 0.3854, 0.7649]], "relaxed_in": "r²SCAN+rVV10", "before_relaxation": {"source": "a measured one from the Crystallography Open Database", "space_group": "C2/c", "cell": {"a": 12.724, "b": 10.156, "c": 7.678, "beta": 95.93}, "sites": [["C", "8f", 0.0214, 0.2249, 0.0162], ["C", "8f", 0.0747, 0.1522, 0.4243], ["C", "8f", 0.0882, 0.3053, 0.1546], ["C", "8f", 0.1428, 0.2355, 0.3139], ["H", "8f", 0.0041, 0.2848, 0.5808], ["H", "8f", 0.0494, 0.0739, 0.3555], ["H", "8f", 0.0678, 0.1589, 0.9681], ["H", "8f", 0.1193, 0.1207, 0.5293], ["H", "8f", 0.144, 0.3512, 0.0948], ["H", "8f", 0.1789, 0.304, 0.3922], ["Se", "4e", 0, 0.442, 0.25], ["Br", "8f", 0.2453, 0.3827, 0.7657]]}}, "values": {"formation_energy_eV_per_atom": -0.104, "energy_above_hull_meV_per_atom": 82, "cohesive_energy_eV_per_atom": 4.25, "band_gap_eV": 2.72, "gap_is_direct": true, "least_direct_gap_eV": 2.72, "density_g_per_cm3": 2.4, "volume_Å3_per_atom": 10.43, "magnetic_order": "none", "covalent_groups_of_non_metals_per_formula_unit": {"C8H12Br2Se": 1}, "dimensions_of_bonding": 0, "is_polar": false, "nearest_neighbours_Å": {"C–H": 1.09, "C–Se": 1.98, "C–Br": 2.03}, "neighbours": {"C1 and C2": "2 H at 1.09 to 1.10 Å (106 to 107° apart) and 2 C at 1.52 to 1.54 Å (C–C–C 114 to 117°)", "C3": "1 H at 1.09 Å, 2 C at 1.51 and 1.52 Å (C–C–C 119°) and 1 Se at 1.98 Å", "C4": "1 H at 1.09 Å, 2 C at 1.51 and 1.52 Å (C–C–C 118°) and 1 Br at 2.03 Å", "H1, H2, H3, H4, H5 and H6": "1 C at 1.09 to 1.10 Å", "Se": "2 C at 1.98 Å (90° apart)", "Br": "1 C at 2.03 Å"}, "lowest_mixture_of_other_formulas": [{"formula": "CH4", "space_group": "I-43m", "share_of_atoms": 0.543, "formation_energy_eV_per_atom": -0.258, "structure_is_from": "the Materials Project"}, {"formula": "C", "share_of_atoms": 0.239}, {"formula": "HBr", "space_group": "Cmc2_1", "share_of_atoms": 0.174, "formation_energy_eV_per_atom": -0.264, "structure_is_from": "the Materials Project"}, {"formula": "Se", "share_of_atoms": 0.043}], "energy_above_that_mixture_meV_per_atom": 82}, "measured": ["Measured at 100 K: a = 12.724 Å, b = 10.156 Å, c = 7.678 Å and β = 95.93° (Potapov et al., New J. Chem., 2015; COD 7055026). The relaxed volume is 2.8% smaller. In the measured cell, the relaxed fractional coordinates put every atom but H within 0.05 Å of its measured place, and every H within 0.15 Å. A measured place of H is often rough, above all where it was found with X-rays, which hardly see H and put it too near the atom that it is bonded to.", "Measured: volume 10.73 Å³/atom (100 K, diffraction)."], "notes_on_the_results": {"notes": ["DFT reaches this structure both by itself and after a learned potential has taken the relaxation's first steps. No distortion of lower symmetry was looked for, except any that an order of spins or orbitals brings, so the crystal may be unstable against one.", "The strongest bonds, judged by their lengths, form separate C₈H₁₂SeBr₂ groups, and the shortest contact between those is H–H at 2.29 Å. Between atoms other than H it is Se–Br at 3.52 Å.", "The formation energy is relative to graphite, H₂ molecules, trigonal Se and solid Br₂.", "No moments survive from a start with parallel spins.", "The band gap is direct, at the zone-boundary point k = (1, 0, 0). The conduction bands are as low at a point near k = (1, 0, −0.2), to within 0.01 eV. Here k is in the reciprocal axes of the conventional cell."]}, "run_times": {"relaxation_and_ground_state": ["The learned potential PET-MAD, first guess at the structure, which DFT may not use (46 atoms): 21 s on 4 vCPUs (AMD EPYC).", "r²SCAN+rVV10 single point, 2 runs (46 atoms, 24 k-points, spin-polarised): 10 to 12 s each on 16 vCPUs (AMD EPYC).", "r²SCAN+rVV10 relaxation, 5 runs (46 atoms): from 8 s (24 k-points, 2 steps) to 22 s (80 k-points, 2 steps) on 16 vCPUs, summing to 72 s.", "r²SCAN+rVV10 single point with band energies, 2 runs (46 atoms, 24 k-points): 6 s (bands at 16 k-points) and 13 s (bands at 67 k-points) on 16 vCPUs (AMD EPYC).", "Together these used 32 vCPU-minutes."]}}